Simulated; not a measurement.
{"reaction": "VCl2 → VCl + Cl", "what": "Loss of Cl from vanadium dichloride as a radical, in the gas", "about": "Each species is calculated as one uncharged molecule in vacuum, in its lowest form found, whatever its form in a real solid, liquid or vapour. Molecules are chosen to fill series, and some have never been made.", "series": ["Loss of Cl from MCl2 as a radical, in the gas", "Loss of X from VX2 as a radical, in the gas", "Loss of Cl from VClₙ as a radical, in the gas"], "method": {"program": "The DFT code, in Gaussian basis sets, with all electrons and scalar relativity (X2C).", "structures": "Shapes, conformers and spins were searched with the learned potential OrbMol-v2. The lowest few of each spin were then relaxed in PBE0-D3(BJ), which also gave the harmonic vibrations. That used x2c-TZVPPall on C and H, and the energies' basis on other atoms.", "energies": "Single points on those structures, each with a search for lower electronic states, in x2c-TZVPPall (quadruple zeta from K on) with added diffuse functions, and with no counterpoise correction. Open shells are unrestricted, and so is a singlet where that lowers it. Each species has the spin that is lowest in ωB97M-V, which is the main method. ωB97M(2) is a double hybrid. Its second-order term can fail badly for a partly filled d shell, above all in the first row.", "CCSD(T)": "On restricted Hartree–Fock orbitals, in x2c-TZVPPall, plus MP2's change on going to x2c-QZVPPall with added diffuse functions. Hf to Hg instead have cc-pwCVTZ-PP and cc-pwCVQZ-PP, with core potentials. The valence is correlated, with any shells just under it, and the rest is frozen. It isn't extrapolated to a complete basis. Where CCSD(T)'s reference wasn't Hartree–Fock's lowest determinant, both runs of MP2 kept that reference, by maximum overlap. ", "thermal_terms": "An ideal gas at 1 bar, of rigid rotors with PBE0-D3(BJ)'s unscaled harmonic vibrations. The entropy of modes under about 100 cm⁻¹ is damped by Grimme's formula. Only one conformer counts, so entropies and free energies of floppy molecules are rough. All the methods share these terms, and the spin–orbit shift.", "charges_and_bond_orders": "Intrinsic charges and spin populations come from the DFT code's own form of intrinsic atomic orbitals, and bond orders are Wiberg–Mayer indices in similar orbitals.", "spin_orbit_coupling": "Only degenerate radicals' first-order lowering is counted, from their PBE0 orbitals, or for a free atom from the DFT code's built-in PBE atom."}, "check_against_measurements": "On 30 measured transition metals' bond enthalpies (nearly all to F, Cl or methyl, and none of them to Zr or Hf), ωB97M-V is off by a mean of 18 kJ/mol (4.8%), and passes the marks that were set beforehand. Its changes between like molecules are 23% off, and 47 of the 49 clear ones have the right sign. The other methods' mean errors are PBE0-D3(BJ) 3.7%, r²SCAN-D4 6.2%, ωB97M(2) 5.3%, CCSD(T) 3.8% on 25. CCSD(T)'s leaves out 1 case with a free Cu atom or opposed spins, withheld by a rule made after this check showed that such values can be far off.", "check_of_the_search": "Of 139 random reactions that were searched again, with 2.5 times the effort and other random starts, 0 of 263 species and 2 of 32 saddles came out over 4 kJ/mol lower. The largest fall in a barrier was 41 kJ/mol (13%). The reaction enthalpies moved by a mean of 0.1 kJ/mol (0.04%). That leaves out 1 whose repeat hadn't ended.", "doubts": ["Some of these results are doubtful; see the notes after them."], "products_less_reactants": {"enthalpy_at_298_K_kJ_per_mol": {"ωB97M-V": 459.0, "PBE0-D3(BJ)": 455.8, "r²SCAN-D4": 460.0, "ωB97M(2)": 469.9, "CCSD(T)": 477.4}, "agreement": "The 5 values agree on its sign. They span 22 kJ/mol, or 5% of ωB97M-V's.", "its_parts_kJ_per_mol": {"ωB97M-V electronic energy": 465.0, "spin–orbit shift": -4.8, "PBE0-D3(BJ) zero-point energy": -3.0, "heating to 298 K": 1.8}, "PBE0-D3(BJ)_entropy_at_298_K_J_per_mol_K": 127, "ωB97M-V_Gibbs_energy_at_1_bar_kJ_per_mol": {"298 K": 421, "500 K": 393, "700 K": 365}, "D3(BJ)_dispersion's_part_of_PBE0's_value_kJ_per_mol": 2.9}, "the_broken_bond_in_PBE0-D3(BJ)": {"ligand": "Cl", "distances_Å": {"V–Cl": 2.19}, "bond_order": 0.82, "relaxed_force_constant_N_per_m": 224, "ligand's_intrinsic_charge_e": -0.51, "ligand's_Bader_charge_e": -0.67, "electronic_energy_to_part_the_unrelaxed_fragments_kJ_per_mol": 462, "their_relaxation_afterwards_kJ_per_mol": {"the rest": 0, "the ligand": 0}}, "ceilings_on_the_rate": {"method": "A rough ceiling, as no path was searched: the equilibrium constant, times the rate at which the two products would rejoin if every collision of hard spheres 5 Å across did so, and at most kT/h. A barrier to rejoining, a change of spin or the need to line up makes the real rate lower, perhaps by powers of ten. It's the forward rate alone, in the high-pressure limit, so a small molecule at a reactor's pressure can be far slower, and a surface far faster. The rates aren't checked against measurements, and an error of 10 kJ/mol changes one 8-fold at 300 °C. The methods share their entropies, whose error can be tenfold too, and isn't in the spread.", "200 °C": {"log10_of_the_rate_per_s": {"ωB97M-V": -34.0, "PBE0-D3(BJ)": -33.6, "r²SCAN-D4": -34.1, "ωB97M(2)": -35.2, "CCSD(T)": -36.0}, "spread_across_methods_in_powers_of_ten": 2.4, "in_ωB97M-V": {"set_by": "the products' parting", "ΔH_kJ_per_mol": 459, "log10_of_the_prefactor_of_exp(−ΔH/RT)_per_s": 16.7}}, "300 °C": {"log10_of_the_rate_per_s": {"ωB97M-V": -25.1, "PBE0-D3(BJ)": -24.8, "r²SCAN-D4": -25.2, "ωB97M(2)": -26.1, "CCSD(T)": -26.8}, "spread_across_methods_in_powers_of_ten": 2.0, "in_ωB97M-V": {"set_by": "the products' parting", "ΔH_kJ_per_mol": 459, "log10_of_the_prefactor_of_exp(−ΔH/RT)_per_s": 16.7}}, "400 °C": {"log10_of_the_rate_per_s": {"ωB97M-V": -18.8, "PBE0-D3(BJ)": -18.6, "r²SCAN-D4": -18.9, "ωB97M(2)": -19.7, "CCSD(T)": -20.3}, "spread_across_methods_in_powers_of_ten": 1.7, "in_ωB97M-V": {"set_by": "the products' parting", "ΔH_kJ_per_mol": 459, "log10_of_the_prefactor_of_exp(−ΔH/RT)_per_s": 16.8}}}, "species": [{"species": "VCl2", "name": "vanadium dichloride", "formula": "Cl2V", "spin": "quartet", "⟨S²⟩_in_ωB97M-V": 3.76, "spins_tried": ["doublet", "quartet"], "electronic_energies_of_other_low_spins_over_this_one_kJ_per_mol": {"broken-symmetry doublet (a mixture of spins, with ⟨S²⟩ = 1.68 in ωB97M-V)": {"ωB97M-V": 76.8, "PBE0-D3(BJ)": 79.0, "r²SCAN-D4": 76.1, "ωB97M(2)": 80.6}}, "starts_relaxed": {"by the learned potential": 14, "by DFT, until clearly higher": 6}, "in_PBE0-D3(BJ)": {"bonds_to_the_centre": [{"ligand": "Cl", "count": 2, "distances_Å": {"V–Cl": 2.19}, "bond_order": 0.82, "relaxed_force_constant_N_per_m": 224, "ligand's_intrinsic_charge_e": -0.51}], "angles_degrees": {"Cl–V–Cl": [180]}, "centre's_charge_e": {"intrinsic": 1.02, "Bader": 1.33}, "centre's_intrinsic_spin_population": 3.12, "dipole_moment_D": 0.01, "highest_filled_level_eV": -7.38, "orbital_gap_eV": 4.25, "zero_point_energy_kJ_per_mol": 5.4, "entropy_at_298_K_J_per_mol_K": 293, "strongest_harmonic_infrared_bands_[cm⁻¹,km/mol]": [[494, 208]], "atoms_Å": "V 0.000 0.000 0.000; Cl -1.007 1.133 1.580; Cl 1.002 -1.132 -1.584"}}, {"species": "VCl", "name": "vanadium monochloride", "formula": "ClV", "spin": "quintet", "⟨S²⟩_in_ωB97M-V": 6.007, "spins_tried": ["singlet", "triplet", "quintet"], "electronic_energies_of_other_low_spins_over_this_one_kJ_per_mol": {"broken-symmetry triplet (a mixture of spins, with ⟨S²⟩ = 2.86 in ωB97M-V)": {"ωB97M-V": 51.6, "PBE0-D3(BJ)": 78.4, "r²SCAN-D4": 82.4, "ωB97M(2)": 56.6}}, "starts_relaxed": {"by the learned potential": 22, "by DFT, until clearly higher": 3}, "in_PBE0-D3(BJ)": {"bonds_to_the_centre": [{"ligand": "Cl", "count": 1, "distances_Å": {"V–Cl": 2.205}, "bond_order": 0.83, "relaxed_force_constant_N_per_m": 194, "ligand's_intrinsic_charge_e": -0.55}], "centre's_charge_e": {"intrinsic": 0.55, "Bader": 0.69}, "centre's_intrinsic_spin_population": 4.03, "dipole_moment_D": 4.4, "highest_filled_level_eV": -5.43, "orbital_gap_eV": 3.07, "zero_point_energy_kJ_per_mol": 2.4, "entropy_at_298_K_J_per_mol_K": 255, "strongest_harmonic_infrared_bands_[cm⁻¹,km/mol]": [[396, 52]], "atoms_Å": "V 0.000 0.000 0.000; Cl -0.074 0.767 2.067"}}, {"species": "Cl", "name": "chlorine atom", "formula": "Cl", "smiles": "[Cl]", "spin": "doublet", "⟨S²⟩_in_ωB97M-V": 0.752}], "notes_on_the_results": {"doubts": ["The DFT code warned of VCl2 in CCSD(T) (reference not lowest), so that method's value is less sure.", "CCSD(T) is unsure for VCl, whose T1 diagnostic is 0.054."]}, "run_times": ["search over shapes, conformers and spins, with the learned potential OrbMol-v2, 2 runs (2 to 3 atoms): 9 to 10 s each on 4 vCPUs (AMD EPYC).", "PBE0-D3(BJ) relaxations and vibrations, in the DFT code, 3 runs (1 to 3 atoms): 5 to 569 s each on 4 vCPUs (AMD EPYC, Intel Xeon).", "single points in four functionals, with PBE0's charges and bond orders, in the DFT code, 5 runs (1 to 3 atoms): 7 to 131 s each on 4 vCPUs (AMD EPYC, Intel Xeon).", "CCSD(T) in a triple-zeta basis, and MP2 in a quadruple-zeta one, in the DFT code, 4 runs (1 to 3 atoms): 4 to 75 s each on 4 vCPUs (AMD EPYC).", "PBE0-D3(BJ) single points of the two unrelaxed fragments, in the DFT code (2 atoms): 7 s on 4 vCPUs (AMD EPYC)."]}